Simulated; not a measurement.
{"formula": "La2PdPt4Sb3", "space_group": "P-4m2", "property": "electric field gradients and quadrupole couplings", "method": {"name": "r²SCAN", "program": "our DFT code", "known_error": "These runs use's own PAW data, which differ from the ground state's."}, "notes": ["The gradients are for atoms at rest. Vzz is the tensor's principal value of largest size. A coupling is the size of eQVzz/h, for the isotope's tabulated quadrupole moment Q (Stone, IAEA, INDC(NDS)-0833, 2021). A site's number counts its element's sites in the structure's order.", "Spin–orbit coupling is left out, which can move the gradients at and beside Pt and Sb. In our tests it moved some heavy elements' by next to nothing, and Bi's in Bi₂Se₃ by over half."], "caution": "Some of these results are doubtful; see the notes after them.", "structure": {"cell": {"a": 4.553, "c": 10.634}, "sites": [["La", "2g", 0, 0.5, 0.2459], ["Pd", "1a", 0, 0, 0], ["Pt", "1c", 0.5, 0.5, 0.5], ["Pt", "1d", 0, 0, 0.5], ["Pt", "2g", 0, 0.5, 0.8698], ["Sb", "1b", 0.5, 0.5, 0], ["Sb", "2g", 0, 0.5, 0.6295]], "relaxed_in": "r²SCAN", "starting_structure": "a calculated one from the Alexandria database"}, "values": {"sites": {"La": {"Vzz_1e21_V_per_m2": -0.37, "asymmetry": 0.35, "isotope": "139La", "quadrupole_coupling_size_MHz": 1.82, "highest_NQR_line_MHz": 0.385}, "Pd": {"Vzz_1e21_V_per_m2": 3.04, "asymmetry": 0.0, "isotope": "105Pd", "quadrupole_coupling_size_MHz": 48.5, "highest_NQR_line_MHz": 14.6}, "Pt1": {"Vzz_1e21_V_per_m2": -6.6, "asymmetry": 0.0, "Vzz_axis": "along c"}, "Pt2": {"Vzz_1e21_V_per_m2": -4.33, "asymmetry": 0.0, "Vzz_axis": "along c"}, "Pt3": {"Vzz_1e21_V_per_m2": 6.57, "asymmetry": 0.44, "Vzz_axis": "at right angles to c"}, "Sb1": {"Vzz_1e21_V_per_m2": -1.01, "asymmetry": 0.0, "isotope": "121Sb", "quadrupole_coupling_size_MHz": 13.2, "highest_NQR_line_MHz": 3.97}, "Sb2": {"Vzz_1e21_V_per_m2": -1.17, "asymmetry": 0.05, "isotope": "121Sb", "quadrupole_coupling_size_MHz": 15.3, "highest_NQR_line_MHz": 4.6}}}, "ground_state": {"method": "r²SCAN", "program": "our DFT code", "energy_above_hull_meV_per_atom": 40, "magnetic_order": "none"}, "notes_on_the_results": {"notes": ["By Löwdin's projections in our DFT code, Pt1's d orbitals hold 9.14 electrons, and dxy + dx²−y² − (dxz + dyz)/2 − dz² is +0.05, with z along the axis of Vzz; Pt2's d orbitals hold 9.14 electrons, and dxy + dx²−y² − (dxz + dyz)/2 − dz² is +0.06, with z along the axis of Vzz; Pt3's d orbitals hold 9.08 electrons, and dxy + dx²−y² − (dxz + dyz)/2 − dz² is −0.09, with z along the axis of Vzz. These counts move charge from anions to cations, so they compare only between sites with like neighbours, and to about 0.03 electron. A positive imbalance makes Vzz more positive, but uneven p orbitals, which aren't counted, often outweigh it.", "The gradient at Pd, Pt1, Pt2 and Pt3 is what is left of large parts that cancel. In our repeats of gradients over 0.3 × 10²¹ V/m² that passed our other checks, our DFT code's and VASP's sizes differed by over a quarter at 3 of 36 sites of Pd.", "At La, Pd, Sb1 and Sb2, a coarser mesh of k-points may change the gradient by up to a quarter, or by 0.04 × 10²¹ V/m² where it is small.", "We haven't compared a gradient at Pt1, Pt2 and Pt3 with measurement, so the known error doesn't cover it."]}, "run_times": {"this_property": ["Our DFT code, r²SCAN single point with electric field gradients (10 atoms, 1,800 k-points): 4.3 min on 4 vCPUs (Intel Xeon).", "Our DFT code, r²SCAN single point with electric field gradients on a coarser k-mesh as a check (10 atoms, 800 k-points): 65 s on 4 vCPUs (Intel Xeon).", "Our DFT code, r²SCAN single point (10 atoms, 384 k-points): 36 s on 4 vCPUs (AMD EPYC).", "Together these used 24 vCPU-minutes."]}}